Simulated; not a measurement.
{"formula": "Ce2Ni12As7", "space_group": "P-6", "property": "magnetic ground state among collinear orders", "method": {"name": "r²SCAN", "program": "dft", "known_error": "On compounds of Ce, Yb and the actinides in our tests, it told rightly whether a magnet has a net moment or is an antiferromagnet in 29 of 41, and gave moments to 30 of 43 that have no magnetic order. Its competing phases and elements may have used any of our builds. Put on one zero, their energies agreed within 0.13 meV per atom in nine of ten, but about one magnetic run in fifty ended in another state."}, "notes": ["The moments are spins alone, and a site's is that within a sphere whose radius is about 0.4 of its atom's shortest bond.", "A label such as Ce1 counts that element's sites, in the structure's order.", "The polarisation is averaged over about 0.1 eV.", "r²SCAN leaves the 4f electron of trivalent Ce at the Fermi level, which can make an insulator a metal. A partly filled 4f shell has several states in r²SCAN, and a calculation can end in one that is up to 0.1 eV per atom above the lowest.", "r²SCAN can give a metal moments that are too large, or that the real one lacks, and can choose the wrong order.", "The moment on Ce is the spin alone, without the orbital moment, which opposes the spin and is usually larger."], "caution": "Some of these results are doubtful; see the notes after them.", "values": {"magnetic_order": "ferromagnetic", "kind_of_order_is_decided_in_this_method": false, "net_moment_μB_per_formula_unit": 1.82, "magnetisation_T": 0.073, "site_moments_μB": {"Ce1": 0.77, "Ce2": 0.78, "Ni1": 0.0, "Ni3": [0.04, -0.03], "Ni4": 0.02}, "spin_polarisation_at_fermi_level_percent": 15, "list_of_orders_from_another_structure_or_filling": [{"order": "spins opposed in none of the Ce1–Ce1 pairs at 3.86 Å and 1/3 of the Ce1–Ce2 pairs at 5.71 Å", "energy_meV_per_magnetic_atom": -81}, {"order": "parallel spins", "energy_meV_per_magnetic_atom": -80}, {"order": "spins opposed in none of the Ce1–Ce1 pairs at 3.86 Å and 2/3 of the Ce1–Ce2 pairs at 5.71 Å", "energy_meV_per_magnetic_atom": -49}, {"order": "spins opposed in all of the Ce1–Ce1 pairs at 3.86 Å and half of the Ce1–Ce2 pairs at 5.71 Å (0.6 μB on Ce)", "energy_meV_per_magnetic_atom": -0.1}, {"order": "parallel spins (0.5 μB on Ce)", "energy_meV_per_magnetic_atom": 0}]}, "structure": {"cell": {"a": 9.322, "c": 3.88}, "sites": [["Ce", "1a", 0, 0, 0], ["Ce", "1d", "1/3", "2/3", 0.5], ["Ni", "3j", 0.1024, 0.391, 0], ["Ni", "3j", 0.3889, 0.2031, 0], ["Ni", "3k", 0.0412, 0.7577, 0.5], ["Ni", "3k", 0.558, 0.128, 0.5], ["As", "1e", "2/3", "1/3", 0], ["As", "3j", 0.0672, 0.6244, 0], ["As", "3k", 0.2673, 0.0347, 0.5]], "relaxed_in": "r²SCAN", "starting_structure": "a calculated one from the Materials Project"}, "ground_state": {"method": "r²SCAN", "program": "dft", "energy_above_hull_meV_per_atom": 10}, "notes_on_the_results": {"notes": ["By their coarse meshes of k-points, the list's energies can be several meV off.", "The runs in the list of orders had another structure, spin state or filling of the orbitals than the ground state, so their energies don't measure the coupling of its spins.", "The magnetic order is undecided, since an order that lay near or below parallel spins in rougher runs has no final run on this structure. The values are for the lowest that has one.", "This is the lowest state found from seven collinear starts. The list's distances and energies, per Ce, are from rougher runs with fewer k-points, on the structure to which parallel spins first relaxed. With the full k-points, the best other state (spins opposed in none of the Ce1–Ce1 pairs at 3.86 Å and half of Ce1–Ce2 at 5.71 Å) lies 52 meV per Ce higher. Relaxing the crystal in its magnetic order failed or led to another order, so its structure is not its own minimum. The list leaves out further states, from +2.3 up.", "In our runs on such 4f spins, the parallel order and the best opposed one mostly lie within a few meV, so a difference this large probably comes from another filling of the 4f orbitals. So the order is in doubt.", "Parallel spins gain 78 meV per Ce by a distortion that changes the crystal's symmetry, to which an opposed order led. Much of that gain may come from another filling of the f orbitals, and not from the atoms' moves.", "A distortion to a lower symmetry shifts atoms by up to 0.02 Å, which is averaged out in the structure that is given.", "Another order, which lay 0.1 meV per Ce below parallel spins in the rougher runs, has no final run on this state's structure. So their lead may be smaller."]}}